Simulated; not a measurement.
{"formula": "Na5CoH8", "space_group": "Cmmm", "property": "relaxed structure and formation energy", "method": {"name": "r²SCAN", "program": "dft", "known_error": "On compounds other than oxides and halides in our tests, it missed measured formation enthalpies by 0.06 eV per atom and volumes by 1.6% on average. Its competing phases and elements may have used any of our builds. Put on one zero, their energies agreed within 0.13 meV per atom in nine of ten, but about one magnetic run in fifty ended in another state."}, "notes": ["A learned potential took the relaxation's first steps, and DFT finished it. No distortion of lower symmetry was looked for, except any that an order of spins or orbitals brings, so the crystal may be unstable against one.", "The hull is built from a list of measured and predicted phases of these elements, in the same method. Most of those were relaxed by a learned potential and then loosely by DFT, which in a few left the potential's cell as it was.", "In our tests the cohesive energies of 22 transition metals missed by 0.4 eV per atom on average, and a compound carries its elements' errors in proportion.", "The formation energy leaves out zero-point energy, which matters with so much hydrogen.", "A label such as Na1 counts that element's sites, in the structure's order.", "The formation energy is relative to bcc Na, ferromagnetic fcc Co (lower in r²SCAN than its usual form) and H₂ molecules.", "Our list of phases has no other structure of this formula, so none was compared.", "The gap in r²SCAN is typically 20 to 30% too narrow, by our tests."], "structure": {"cell": {"a": 6.552, "b": 8.619, "c": 6.416}, "sites": [["Na", "2a", 0, 0, 0], ["Na", "8m", 0.25, 0.25, 0.2604], ["Co", "2d", 0, 0, 0.5], ["H", "4i", 0, 0.2616, 0], ["H", "4j", 0, 0.1801, 0.5], ["H", "8o", 0.1683, 0, 0.3306]], "relaxed_in": "r²SCAN", "before_relaxation": {"source": "a calculated one, made by putting other elements into a structure from the Materials Project or the Crystallography Open Database and relaxing it with the learned potential PET-OMat", "space_group": "Cmmm", "cell": {"a": 6.647, "b": 8.643, "c": 6.471}, "sites": [["Na", "2a", 0, 0, 0], ["Na", "8m", 0.25, 0.25, 0.2603], ["Co", "2d", 0, 0, 0.5], ["H", "4i", 0, 0.2637, 0], ["H", "4j", 0, 0.1807, 0.5], ["H", "8o", 0.1672, 0, 0.3317]]}}, "values": {"formation_energy_eV_per_atom": -0.255, "energy_above_hull_meV_per_atom": 49, "cohesive_energy_eV_per_atom": 2.31, "band_gap_eV": 2.54, "gap_is_direct": true, "least_direct_gap_eV": 2.54, "density_g_per_cm3": 1.67, "volume_Å3_per_atom": 12.94, "magnetic_order": "none", "dimensions_of_bonding": 3, "is_polar": false, "nearest_neighbours_Å": {"Co–H": 1.55, "Na–H": 2.25}, "neighbours": {"Na1": "6 H (2 at 2.25 and 4 at 2.39 Å)", "Na2": "6 H (2 at 2.27, 2 at 2.33 and 2 at 2.34 Å)", "Co": "6 H at 1.55 Å [CoH₆ octahedron]", "H1": "5 Na (1 at 2.25 and 4 at 2.34 Å)", "H2": "1 Co at 1.55 Å and 4 Na at 2.33 Å", "H3": "1 Co at 1.55 Å and 3 Na (2 at 2.27 and 1 at 2.39 Å)"}, "shortest_distances_of_other_pairs_Å": {"Na–Na": 3.07, "Na–Co": 3.11}, "lowest_mixture_of_other_formulas": [{"formula": "Na3CoH6", "space_group": "Pnma", "share_of_atoms": 0.714, "formation_energy_eV_per_atom": -0.31, "structure_is_from": "OQMD"}, {"formula": "NaH", "space_group": "Fm-3m", "share_of_atoms": 0.286, "formation_energy_eV_per_atom": -0.288, "structure_is_from": "the Materials Project"}], "energy_above_that_mixture_meV_per_atom": 49}, "notes_on_the_results": {"notes": ["Through its 6 H, Na1 shares edges with 8 Na and 2 Co. Through its 6 H, Na2 shares edges with 6 Na and 2 Co, and corners with 6 Na (Na–H–Na 144 to 175°). Through its 6 H, Co shares edges with 10 Na.", "No moments survive from a start with parallel spins.", "The band gap is direct, at the zone-boundary point k = (0, 1, 0). The valence bands are as high at the zone-boundary point k = (0.5, 0.5, 0), to within 0.01 eV. Here k is in the reciprocal axes of the conventional cell."]}, "run_times": {"relaxation_and_ground_state": ["The learned potential PET-OMat, first guess at the structure, which DFT may not use (14 atoms): 6 s on 4 vCPUs (Intel Xeon).", "r²SCAN single point, 2 runs (14 atoms): 13 s (192 k-points) and 14 s (60 k-points, spin-polarised) on 4 vCPUs (Intel Xeon).", "r²SCAN relaxation (14 atoms, 60 k-points, 5 steps): 10 s on 4 vCPUs (Intel Xeon).", "r²SCAN single point with band energies, 2 runs (14 atoms, 60 k-points): 11 s (bands at 16 k-points) and 14 s (bands at 77 k-points) on 4 vCPUs (Intel Xeon).", "Together these used 4.5 vCPU-minutes."]}}